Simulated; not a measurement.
{"formula": "CsGdCdS3", "space_group": "Cmcm", "property": "effective masses", "method": {"name": "r²SCAN+rVV10 without spin–orbit coupling or phonons, as the bare bands' conductivity masses, averaged over each edge's carriers at 300 K", "program": "The DFT code and BoltzTraP2 26.3.1"}, "notes": ["A carrier's mass is the harmonic mean over directions.", "The distance to the next band is the least at one k-point, among the states within 0.1 eV of the edge.", "Spin–orbit coupling on its heavy atoms can change the masses markedly.", "The moments are held in their order, which a real crystal may have lost at 300 K. Another order, even of nearly the same energy, can halve or double a heavy mass.", "Values are capped at 50 mₑ. A heavier mass is only rough, and the interpolation's noise can make it far too light.", "The remaining notes are on the crystal's structure and ground state.", "The gap in r²SCAN+rVV10 is typically 20 to 30% too narrow, by our tests.", "r²SCAN+rVV10 can choose the wrong magnetic order, or give one to a crystal that really has none."], "caution": "Some of these results are doubtful; see the notes after them.", "values": {"electron_mass_mₑ": 20, "electron_masses_by_direction_mₑ": {"along c": 11, "along a": 18, "along b": "over 50"}, "electron_density_of_states_mass_mₑ": 17, "effective_density_of_conduction_states_at_300_K_per_cm3": 1.7e+21, "distance_to_the_next_conduction_band_of_its_spin_eV": 0.0, "hole_mass_mₑ": 1.9, "hole_masses_by_direction_mₑ": {"along b": 1.5, "along a": 1.8, "along c": 3.5}, "hole_density_of_states_mass_mₑ": 3.5, "effective_density_of_valence_states_at_300_K_per_cm3": 1.6e+20, "distance_to_the_next_valence_band_of_its_spin_eV": 0.0}, "structure": {"cell": {"a": 4.149, "b": 15.3, "c": 10.797}, "sites": [["Cs", "4c", 0, 0.2613, 0.25], ["Gd", "4a", 0, 0, 0], ["Cd", "4c", 0, 0.5443, 0.25], ["S", "4c", 0, 0.9452, 0.25], ["S", "8f", 0, 0.3813, 0.5461]], "relaxed_in": "r²SCAN+rVV10", "starting_structure": "a calculated one, made by putting other elements into a structure from the Materials Project or the Crystallography Open Database and relaxing it with the learned potential PET-OMat"}, "ground_state": {"method": "r²SCAN+rVV10", "program": "dft", "energy_above_hull_meV_per_atom": 9, "magnetic_order": "antiferromagnetic"}, "notes_on_the_results": {"notes": ["Electrons: 11.2 mₑ along c, 18.1 along a and 140 along b, with a harmonic mean of 19.8. Their density-of-states mass, with all bands and valleys, is 16.8 mₑ. At the edge's own wavevector, the next band of its spin lies 0.07 eV higher. Among the states within 0.1 eV of the edge, that vertical distance falls to zero.", "The magnetic cell is twice as large as the crystal's primitive cell. That folds the bands, so the next band can be the same one, brought from another wavevector."], "on_the_method": {"known_error": "We have no test on magnets or on bands as narrow as its electrons', whose masses depend strongly on the functional, and whose real carriers often hop as small polarons."}}, "run_times": {"this_property": ["r²SCAN+rVV10 single point with band energies, 9 runs (24 atoms, 72 k-points, spin-polarised): from 15 s (bands at 1 k-point) to 5.4 min (bands at 261 k-points) on 16 vCPUs, summing to 22 min.", "BoltzTraP2, band interpolation and Boltzmann transport (24 atoms, 46 bands, 576 irreducible k-points): 40 s on 4 vCPUs (Intel Xeon).", "Together these used 5.9 vCPU-hours."]}}